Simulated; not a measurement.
{"formula": "Zr4NS5", "space_group": "C2/m", "property": "optical response and colour of a metal", "method": {"name": "r²SCAN", "program": "dft", "known_error": "In our tests on 21 metals, its reflectance near 633 nm missed the measured one by 4 percentage points in the median, but by 19 to 28 in copper, TiN and AuAl₂, and in an earlier test by 38 in VN."}, "notes": ["The spectrum is that of independent particles, without local fields or spin–orbit coupling. The free electrons' damping isn't calculated, but taken as 0.1 eV. The transitions between bands are smeared by 0.1 eV, and their lifetimes, which would smooth peaks and dips, are left out.", "A reflectance is a flat surface's at normal incidence, and the colour is that of its mirror reflection in daylight. They and ε are means over polarisations. The film is free-standing and has that mean ε, and the sunlight is AM1.5G. The sphere is far smaller than the wavelength, and a value for a range is a mean over photon energy.", "The lowest plasmon is taken as the first energy at which ε₁ rises through zero with an ε₂ under 2, or under 5 if that zero is sharp. The strongest peak of energy loss can lie far higher."], "values": {"unscreened_plasma_energy_of_free_electrons_eV": 2.53, "least_unscreened_plasma_energy_over_polarisations_eV": 1.28, "polarisation_of_plasmon_and_onset": "in the direction in which the crystal conducts best", "lowest_plasmon_eV": 1.24, "interband_onset_eV": null, "width_of_clear_window_above_plasmon_eV": 0.09, "reflectance_percent": {"450 nm": 36, "550 nm": 42, "633 nm": 51, "650 nm": 50}, "permittivity_at_633_nm": {"ε1": 3.2, "ε2": 19}, "interband_ε2": {"0.5 eV": 9.0, "0.75 eV": 2.6, "1 eV": 0.75, "1.25 eV": 1.8, "1.5 eV": 9.7, "2 eV": 18, "3 eV": 6.6, "5 eV": 6.6}, "colour_CIELAB": {"L*": 72, "a*": 4, "b*": 9, "C*": 10}, "sunlight_absorbed_by_an_opaque_piece_percent": 57, "daylight_through_a_10_nm_film_percent": 35, "width_of_hyperbolic_range_eV": 0.67, "absorption_of_a_small_sphere_in_water_um2_per_um3": {"400 to 700 nm": 20, "700 to 1350 nm": 5.5}, "mean_interband_ε2_from_800_to_2500_nm": 3.6}, "structure": {"cell": {"a": 15.604, "b": 3.537, "c": 7.102, "beta": 102.8}, "sites": [["Zr", "4i", 0.1511, 0, 0.0789], ["Zr", "4i", 0.4992, 0, 0.2255], ["N", "2a", 0, 0, 0], ["S", "2c", 0, 0, 0.5], ["S", "4i", 0.3298, 0, 0.1734], ["S", "4i", 0.3358, 0, 0.6647]], "relaxed_in": "r²SCAN", "starting_structure": "a calculated one from the Alexandria database"}, "ground_state": {"method": "r²SCAN", "program": "dft", "energy_above_hull_meV_per_atom": 101, "magnetic_order": "none"}, "notes_on_the_results": {"notes": ["The free electrons' plasma energy is 2.53 eV (3.7 along b, 2.0 at 14° from a and 1.3 at 26° from c). The plasmon is given for light polarised in the direction in which the crystal conducts best. With the transitions between bands, the lowest plasmon lies at 1.24 eV, where that polarisation's ε₁ rises through zero and ε₂, with the free electrons' part, is 1.2.", "Up to 8 eV, the mean ε₂ of the transitions between bands has local peaks of 21 at 1.8 eV and 9.0 at 5.6 eV. For light polarised in the direction in which the crystal conducts best, the ε₂ of the transitions between bands is already over 1 at 0.3 eV, the lowest energy that is looked at, so no onset is given. But it falls under 1 higher up. Counting only energies below 5 eV, it stays there longest from 0.95 eV, and that stretch ends at 1.33 eV. It stays under 1 from the plasmon up to 1.33 eV, which is a clear window of 0.09 eV, less than the transitions are smeared by.", "At 633 nm, by axis, ε is −1.7 + 20i at 5° from a, 5.0 + 23i nearly perpendicular to the ab plane and 6.2 + 14i along b. Depending on the polarisation, the reflectance runs from 43 to 55%, a contrast of 12 points.", "Between 0.5 and 5 eV, a small sphere of it in water absorbs with its most prominent peak at 1.14 eV, where its cross-section for each volume is 30 μm² per μm³ and ε is −3.4 + 1.3i for the polarisation that absorbs most. The sphere's plasmon needs ε₁ near −3.5 and a small ε₂.", "From 0.52 eV to 1.19 eV the crystal is hyperbolic: ε₁ is negative for one polarisation and positive for another, and in both larger in size than ε₂. The loss matters least at 0.91 eV, where ε is −14 + 3.0i along b and 13 + 0.66i nearly perpendicular to the ab plane. Its lower end is set by the positive ε₁, and just beyond it ε is 4.2 + 5.0i nearly perpendicular to the ab plane. Its upper end is set by the negative ε₁, and just beyond it ε is −1.2 + 1.2i along b."]}, "run_times": {"this_property": ["r²SCAN single point with independent-particle optics (10 atoms, 288 k-points, 118 bands, k·p interpolation between the k-points): 2.4 min on 4 vCPUs (Intel Xeon)."]}}